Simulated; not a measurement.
{"formula": "Cs2I4O11", "space_group": "P2_1/c", "property": "electric field gradients and quadrupole couplings", "method": {"name": "r²SCAN", "program": "dft", "known_error": "In our tests on 74 crystals, 83 quadrupole couplings of various elements lay typically 10% from the measured ones, and within 25% four times in five, though small ones can be far off."}, "notes": ["The gradients are for atoms at rest. Vzz is the tensor's principal value of largest size. A coupling is the size of eQVzz/h, for the isotope's tabulated quadrupole moment Q (Stone, IAEA, INDC(NDS)-0833, 2021). A site's number counts its element's sites in the structure's order.", "Spin–orbit coupling is left out, which can move the gradients at and beside I. In our tests it moved some heavy elements' by next to nothing, and Bi's in Bi₂Se₃ by over half.", "The remaining notes are on the crystal's structure and ground state.", "The gap in r²SCAN is typically 20 to 30% too narrow, by our tests."], "caution": "Some of these results are doubtful; see the notes after them.", "values": {"sites": {"Cs1": {"Vzz_1e21_V_per_m2": 2.53, "asymmetry": 0.81, "isotope": "133Cs", "quadrupole_coupling_size_MHz": 0.21, "highest_NQR_line_MHz": 0.042}, "Cs2": {"Vzz_1e21_V_per_m2": -1.98, "asymmetry": 0.84, "isotope": "133Cs", "quadrupole_coupling_size_MHz": 0.164, "highest_NQR_line_MHz": 0.033}, "I1": {"Vzz_1e21_V_per_m2": -60.5, "asymmetry": 0.64, "Vzz_axis": "at 47° to its shortest bond (to O)", "isotope": "127I", "quadrupole_coupling_size_MHz": 1007, "highest_NQR_line_MHz": 283}, "I2": {"Vzz_1e21_V_per_m2": -63.5, "asymmetry": 0.8, "Vzz_axis": "at 44° to its shortest bond (to O)", "isotope": "127I", "quadrupole_coupling_size_MHz": 1056, "highest_NQR_line_MHz": 289}, "I3": {"Vzz_1e21_V_per_m2": -53.6, "asymmetry": 0.03, "Vzz_axis": "at 61° to its shortest bond (to O)", "isotope": "127I", "quadrupole_coupling_size_MHz": 891, "highest_NQR_line_MHz": 267}, "I4": {"Vzz_1e21_V_per_m2": -59.9, "asymmetry": 0.6, "Vzz_axis": "at 59° to its shortest bond (to O)", "isotope": "127I", "quadrupole_coupling_size_MHz": 997, "highest_NQR_line_MHz": 282}, "O1": {"Vzz_1e21_V_per_m2": 10.5, "asymmetry": 0.99, "isotope": "17O", "quadrupole_coupling_size_MHz": 6.52, "highest_NQR_line_MHz": 1.73}, "O2": {"Vzz_1e21_V_per_m2": 13.3, "asymmetry": 0.25, "isotope": "17O", "quadrupole_coupling_size_MHz": 8.26, "highest_NQR_line_MHz": 2.45}, "O3": {"Vzz_1e21_V_per_m2": 15.8, "asymmetry": 0.12, "isotope": "17O", "quadrupole_coupling_size_MHz": 9.78, "highest_NQR_line_MHz": 2.93}, "O4": {"Vzz_1e21_V_per_m2": 13.8, "asymmetry": 0.17, "isotope": "17O", "quadrupole_coupling_size_MHz": 8.52, "highest_NQR_line_MHz": 2.54}, "O5": {"Vzz_1e21_V_per_m2": 14.2, "asymmetry": 0.2, "isotope": "17O", "quadrupole_coupling_size_MHz": 8.76, "highest_NQR_line_MHz": 2.61}, "O6": {"Vzz_1e21_V_per_m2": 16.2, "asymmetry": 0.06, "isotope": "17O", "quadrupole_coupling_size_MHz": 10.0, "highest_NQR_line_MHz": 3.0}, "O7": {"Vzz_1e21_V_per_m2": 14.0, "asymmetry": 0.19, "isotope": "17O", "quadrupole_coupling_size_MHz": 8.65, "highest_NQR_line_MHz": 2.58}, "O8": {"Vzz_1e21_V_per_m2": 15.7, "asymmetry": 0.12, "isotope": "17O", "quadrupole_coupling_size_MHz": 9.7, "highest_NQR_line_MHz": 2.9}, "O9": {"Vzz_1e21_V_per_m2": 13.1, "asymmetry": 0.26, "isotope": "17O", "quadrupole_coupling_size_MHz": 8.12, "highest_NQR_line_MHz": 2.41}, "O10": {"Vzz_1e21_V_per_m2": 13.7, "asymmetry": 0.07, "isotope": "17O", "quadrupole_coupling_size_MHz": 8.5, "highest_NQR_line_MHz": 2.55}, "O11": {"Vzz_1e21_V_per_m2": 11.6, "asymmetry": 0.96, "isotope": "17O", "quadrupole_coupling_size_MHz": 7.18, "highest_NQR_line_MHz": 1.91}}}, "structure": {"cell": {"a": 12.818, "b": 7.474, "c": 16.241, "beta": 121.85}, "sites": [["Cs", "4e", 0.1247, 0.2459, 0.0606], ["Cs", "4e", 0.37, 0.2474, 0.4288], ["I", "4e", 0.009, 0.5166, 0.2343], ["I", "4e", 0.2324, 0.7207, 0.731], ["I", "4e", 0.27, 0.7232, 0.4953], ["I", "4e", 0.4929, 0.037, 0.738], ["O", "4e", 0.0613, 0.7455, 0.7202], ["O", "4e", 0.0776, 0.5317, 0.8936], ["O", "4e", 0.1074, 0.1147, 0.2501], ["O", "4e", 0.1583, 0.6781, 0.6033], ["O", "4e", 0.1635, 0.548, 0.4208], ["O", "4e", 0.2371, 0.5387, 0.2347], ["O", "4e", 0.3286, 0.7066, 0.9201], ["O", "4e", 0.3867, 0.1142, 0.2433], ["O", "4e", 0.3975, 0.0349, 0.6078], ["O", "4e", 0.3979, 0.5791, 0.5774], ["O", "4e", 0.4109, 0.7452, 0.7521]], "relaxed_in": "r²SCAN", "starting_structure": "a measured one from the Crystallography Open Database"}, "ground_state": {"method": "r²SCAN", "program": "dft", "energy_above_hull_meV_per_atom": 0, "magnetic_order": "none"}, "notes_on_the_results": {"notes": ["By Löwdin's projections, I1's p orbital along the axis of Vzz holds 1.12 electrons, and the two across it 0.85 each on average; I2's p orbital along the axis of Vzz holds 1.12 electrons, and the two across it 0.85 each on average; I4's p orbital along the axis of Vzz holds 1.13 electrons, and the two across it 0.85 each on average. These counts move charge from anions to cations, so they compare only between sites with like neighbours, and to about 0.03 electron. In our tests such counts followed large changes of a gradient, but not always those of about 10%.", "Where the asymmetry is near 1, Vzz's sign and axis say little."]}, "run_times": {"this_property": ["r²SCAN single point with electric field gradients (68 atoms, 32 k-points): 69 s on 16 vCPUs (Intel Xeon).", "r²SCAN single point (68 atoms, 32 k-points): 4.4 min on 16 vCPUs (Intel Xeon).", "Together these used 88 vCPU-minutes."]}}